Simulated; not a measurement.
{"formula": "Ti5Mn4Pd", "space_group": "P4/mmm", "property": "Bader charges", "method": {"name": "r²SCAN, with Bader's analysis of the density", "program": "our DFT code", "known_error": "In our tests on over 100 crystals, our DFT code's and VASP's mean charges of an element differed by 0.01 e in the median, and by about 0.3 e at most, in perchlorates, where our DFT code's match a calculation with all the electrons."}, "notes": ["Sites are numbered by element in the order of the structure's list, and are given only where an element's atoms differ by 0.05 e or more.", "A Bader charge is not an oxidation state: in a salt it's usually smaller, and in an alloy it also counts how the atoms share the space.", "Our own script averages the atoms' charges, and gives any maximum of the density on a bond between two like atoms of a non-metal or metalloid to those atoms.", "Electrons between the atoms, as in an electride, count as an atom's unless the density has a maximum there.", "The remaining notes are on the crystal's structure and ground state.", "r²SCAN can give a metal moments that are too large, or that the real one lacks, and can choose the wrong order."], "caution": "The crystal's structure or ground state is in some doubt; see the notes after the results.", "values": {"mean_charges_e": {"Ti": 1.17, "Mn": -1.14, "Pd": -1.29}, "charges_of_unlike_sites_e": {"Ti1": 1.09, "Ti2": 1.15, "Ti3": 1.23, "Mn1": -1.08, "Mn2": -1.2}, "mean_basin_volumes_Å3": {"Ti": 10.3, "Mn": 16.8, "Pd": 20.1}}, "structure": {"cell": {"a": 3.016, "c": 15.242}, "sites": [["Ti", "1a", 0, 0, 0], ["Ti", "2g", 0, 0, 0.2014], ["Ti", "2g", 0, 0, 0.3876], ["Mn", "2h", 0.5, 0.5, 0.0983], ["Mn", "2h", 0.5, 0.5, 0.2996], ["Pd", "1d", 0.5, 0.5, 0.5]], "relaxed_in": "r²SCAN", "starting_structure": "a calculated one from the Open Quantum Materials Database"}, "ground_state": {"method": "r²SCAN", "program": "our DFT code", "energy_above_hull_meV_per_atom": 0, "magnetic_order": "antiferromagnetic", "kind_of_order_is_decided_in_this_method": false}, "notes_on_the_results": {"notes": ["The remaining notes are on the crystal's structure and ground state.", "The magnetic order is undecided, since the lowest states are too close to rank with confidence."]}, "run_times": {"this_property": ["Our DFT code, r²SCAN single point with Bader charges (20 atoms, 338 k-points, spin-polarised): 2.1 min on 16 vCPUs (AMD EPYC)."]}}